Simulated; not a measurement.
{"formula": "Rb2YCl5", "space_group": "Pnma", "property": "orbital make-up of the electronic states", "method": {"name": "r²SCAN+rVV10, with Löwdin's projections of the states", "program": "our DFT code", "known_error": "In our tests on 61 crystals, our DFT code and VASP agreed within 0.05 eV on a centre and 1 point on a share nine times in ten, but another choice of orbitals often changes a share by 10 to 60% of itself, and typically moves a centre by 0.1 eV, or by 0.3 for an early metal's d and 0.7 for a metal's p."}, "notes": ["Our DFT code projects the states on free atoms' orbitals, made orthogonal by Löwdin's method, and our own script averages over energy, so counts and shares are approximate.", "A shell's centre is the mean energy of the middle 80% of its filled states, over all its element's atoms, and its marks are the means around their 10% and 90% points. Its count includes its share of the bonds, so a formally empty shell has one too.", "Energies are from the valence-band top, and states are counted down to −17 eV. A shell may have gaps between its marks, so its centre is a mean and needn't be a level. Weight in a distant band can pull a mark far out, and the centre too.", "The shares of the highest filled and the lowest empty state are means over any states that are degenerate with them. Those within 0.3 eV can differ, since a flatter band nearby can outweigh that state.", "The rest of the states lies in shells that aren't named, such as most elements' outer s, or in no orbital, as between the atoms. Most metals' empty p shells aren't projected on, so their neighbours' counts and shares take in part of that weight.", "The d shell of Y is wide enough to take in part of the neighbours' states, so its weight in the filled states can be too high.", "These states are calculated without spin–orbit coupling, which would split Rb 4p.", "The remaining notes are on the crystal's structure and ground state.", "The gap of a halide in r²SCAN+rVV10 is typically 25 to 35% too narrow, by our tests."], "values": {"filled_shells": {"Rb 4p": {"electrons_per_atom": 6.0, "centre_eV": -8.21, "lower_mark_eV": -8.3, "upper_mark_eV": -8.1}, "Y 4d": {"electrons_per_atom": 1.6, "centre_eV": null, "lower_mark_eV": null, "upper_mark_eV": -0.8}, "Cl 3p": {"electrons_per_atom": 5.6, "centre_eV": -1.11, "lower_mark_eV": -2.2, "upper_mark_eV": -0.2}}, "shares_within_0.3_eV_of_the_valence_band_top_percent": {"Cl 3p": 98, "Y 4d": 1, "the rest": 2}, "shares_within_0.3_eV_of_the_conduction_band_bottom_percent": {"Y 4d": 83, "Cl 3p": 9, "the rest": 9}, "shares_of_the_highest_filled_state_percent": {"Cl 3p": 98, "Y 4d": 1, "the rest": 2}, "shares_of_the_lowest_empty_state_percent": {"Y 4d": 86, "Cl 3p": 7, "the rest": 8}}, "structure": {"cell": {"a": 12.827, "b": 8.717, "c": 8.069}, "sites": [["Rb", "8d", 0.1696, 0.0097, 0.0707], ["Y", "4c", 0.0052, 0.25, 0.5713], ["Cl", "4c", 0.0116, 0.25, 0.9054], ["Cl", "4c", 0.1806, 0.25, 0.3976], ["Cl", "4c", 0.3034, 0.25, 0.8545], ["Cl", "8d", 0.065, 0.5453, 0.667]], "relaxed_in": "r²SCAN+rVV10", "starting_structure": "a calculated one from the Alexandria database"}, "ground_state": {"method": "r²SCAN+rVV10", "program": "our DFT code", "energy_above_hull_meV_per_atom": 0, "magnetic_order": "none"}, "notes_on_the_results": {"notes": ["Part of Y 4d lies far down, among the s bands, which pull its lower mark down to −13.3 eV, and can pull its centre too, which comes out at −3.29 eV, so neither is given as a value.", "The highest energy at which Rb 4p holds most of the states is −8.10 eV, and the next band begins 5.30 eV above that.", "The remaining notes are on the crystal's structure and ground state.", "An estimate puts this formula's other structure higher. It rests on a stored DFT result in our DFT code's r²SCAN, shifted by a fit to the scale of our DFT code's r²SCAN+rVV10. Only the shift depends on a structure that a learned potential relaxed."]}, "run_times": {"this_property": ["Our DFT code, r²SCAN+rVV10 single point with density of states (32 atoms, 3×3×3 k-mesh, 245-point k-mesh for the density of states): 98 s on 16 vCPUs (Intel Xeon)."]}}